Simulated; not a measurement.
{"what": "The least recoil energy that knocks Mo off a surface, as in sputtering and in the ion step of plasma atomic layer etching", "surface": "bare Mo(100), then modified (added N: 4 in the cell, or 5.1 per nm²)", "kick": "It's given to the Mo atom, along the outward normal.", "series": "Other records change the material, its ending, the modifier, its coverage, the kicked atoms or the angle.", "method": "Born–Oppenheimer molecular dynamics in plane-wave PAW DFT, with r²SCAN in VASP, a cutoff of 400 eV and no dipole correction. It has a shifted 2×2 mesh, Gaussian smearing of 0.2 eV, whose free energy it follows, and the PAW files Mo and N.", "search": "The kicked atoms are given one common velocity, and the rest start still, at 0 K. Velocity Verlet moves them on VASP's forces, with no thermostat and a time step that keeps each move under about 0.1 Å. As bonds stretch, the electrons are solved again from spin-polarised starts, and a lower state is taken. A trial near the threshold then goes back to about where that state became the lower. The energy that it still gains is added to the outward motion of the kicked atoms and their ligands. A trial ends once the leading atom has turned back, or has come clear, with whatever it carries, by 2.5 Å more than the covalent radii's sum and at least 4 Å, or by 0.8 Å less once it's over the whole slab and pulled by under 0.2 eV/Å. One that does neither in 1.6 ps or 700 steps, or that nears the slab's next image, counts as not leaving. One that is clear counts as leaving if it has energy to spare. That is its kinetic energy along the normal, less the binding that remains and the numerical drift of the total energy, of which a hot molecule, or one with atoms that weren't kicked, is charged only its rise's share. The binding comes from the slab and the fragment calculated apart, each neutral and as it stands. Kicks are tried until one that takes it off and one that doesn't lie within 6%. That assumes that a stronger kick never does less, which can fail where the atom runs into others or can take them with it. Where that seemed likely, a weaker kick was tried too.", "limits": "This is one site and one direction, and counts only the first flight. What leaves is taken to be neutral, and the electrons stay in their lowest state that was found. Their total spin is free to change, which a real flight may be too quick for, and would then cost more. There are no vibrations, which would spread the threshold, and no spin–orbit coupling, which would lower it for a heavy open-shell atom. It isn't the ion energy at which sputtering begins, since an ion passes on only part of its energy, and that has to be turned outwards.", "check_against_measurements": "Three thresholds in r²SCAN were checked against electron-beam damage. A threshold's largest part is the energy to free an atom, which was checked by 24 elements' cohesive energies, without zero-point or spin–orbit terms. In r²SCAN those are a mean of 0.36 eV (6%) off, and the differences between elements 0.51 eV (25%), of which 94% have the right sign. The three thresholds meet the marks that were set beforehand, but those differences miss theirs, of 20%, so a comparison between elemental solids is rough. Mo's own cohesive energy is 5.70 eV, 16.5% under the measured one (Kittel, 2005). Its bonds to other elements weren't checked.", "slab": "Mo₅₆N₄, over 79 Å². The slab was cut from the bulk crystal, with 7 atomic layers. The lowest 2 are held at the bulk's places. The modified layer is the lowest, in r²SCAN+rVV10 in our DFT code, of those that learned potentials proposed after 7,571 trial structures. A plasma leaves a layer that is less ordered, and often thicker. Its lattice is r²SCAN+rVV10's, from our DFT code. Its free atoms were relaxed in r²SCAN in VASP, to a largest force of 0.04 eV/Å.", "threshold_in_r²SCAN": {"eV": 7.39, "between_eV": [7.193, 7.589], "found": "as the middle of those two kicks, to within 2.7%", "the_Mo_leaves_just_above_it_as": "Mo", "ratio_to_the_frozen_removal_energy": 0.97}, "the_kicked_atoms": {"about": "In r²SCAN, before the kick. Bonds are judged by distance, up to 1.25 times the covalent radii's sum, but none is counted between a compound's cations, and only one for an H on a non-metal. Bader's charges scatter by about 0.1 e between like atoms.", "kicked_mass_Da": 96.0, "depth_of_the_Mo_under_the_highest_atom_Å": 0.44, "bonds_to_the_rest_Å": {"Mo–Mo": [2.66, 2.67, 2.67, 2.88, 3.15, 3.15, 3.15, 3.15, 3.15], "Mo–N": [2.13, 2.4]}, "Bader_charges_e": {"the_kicked_Mo": 0.45, "mean_of_the_atoms_that_hold_it": {"Mo": 0.29, "N": -1.36}}}, "frozen_removal_energy": {"about": "The energy to take the kicked atoms far away with every atom frozen, theirs and the slab's, as single points on the r²SCAN structure. The slab and the free atoms are each neutral, and each the lowest that a few starting spins led to. The other methods start from r²SCAN's electronic states, and only rVV10 has long-range dispersion. Nothing relaxes, so it's more than a desorption energy.", "eV": {"r²SCAN": 7.63, "r²SCAN+rVV10": 8.03, "PBEsol": 9.21, "RPBE": 7.31}, "the_methods": "agree that it costs energy", "spread_eV": 1.9, "spread_%_of_r²SCAN's": 24.9, "moments_in_r²SCAN_μB": {"free Mo": 6, "the slab that is left": 0.03}}, "trials_in_r²SCAN": [{"kick_eV": 7.193, "outcome": "the Mo turned back", "after_fs": 315, "steps_calculated": 116, "highest_rise_Å": 3.34, "gained_by_changes_of_spin_state_eV": 0.03, "drift_of_the_total_energy_%_of_the_kick": 0.1}, {"kick_eV": 7.589, "outcome": "Mo leaves", "after_fs": 309, "steps_calculated": 113, "highest_rise_Å": 4.26, "kinetic_energy_along_the_normal_eV": 0.11, "binding_that_remains_eV": 0.14, "spare_eV": 0.08, "gained_by_changes_of_spin_state_eV": 0.03, "drift_of_the_total_energy_%_of_the_kick": -1.3}, {"kick_eV": 10.98, "outcome": "Mo leaves", "after_fs": 123, "steps_calculated": 50, "highest_rise_Å": 4.11, "kinetic_energy_along_the_normal_eV": 3.63, "binding_that_remains_eV": 0.15, "spare_eV": 3.58, "gained_by_changes_of_spin_state_eV": 0.05, "drift_of_the_total_energy_%_of_the_kick": -0.9}], "the_slowest_flight_that_left": {"about": "In r²SCAN, after the kick of 7.589 eV. The rise, the kinetic energy and the pull are along the normal, for the centre of mass of the kicked atoms with any ligands that hung on them, less any that have broken away. Their moment is that within the PAW spheres, which hold only part of it.", "columns": ["fs", "rise_Å", "kinetic_energy_eV", "the_cell's_potential_energy_eV", "pull_back_eV_per_Å", "moment_μB"], "rows": [[14.81, 0.56, 6.25, 1.33, 3.28, 1.74], [28.15, 1.0, 4.87, 2.61, 3.01, 3.01], [47.8, 1.56, 3.16, 4.18, 3.03, 3.73], [70.25, 2.05, 1.83, 5.42, 2.13, 4.13], [98.32, 2.52, 1.07, 6.14, 1.19, 4.36], [137.62, 3.02, 0.61, 6.57, 0.72, 4.46], [188.15, 3.5, 0.34, 6.76, 0.45, 4.52], [261.13, 4.01, 0.17, 6.93, 0.25, 4.55]], "hardest_pull_eV_per_Å": 4.02, "at_a_rise_of_Å": 0.47, "as_Mo_comes_clear": {"angle_from_the_normal_deg": 51, "kinetic_energy_of_its_sideways_motion_eV": 0.18, "kinetic_energy_of_the_slab_eV": 0.29, "largest_move_of_an_atom_of_the_slab_Å": 0.33}}, "least_energy_of_a_particle_that_could_give_the_kick": {"about": "By the kinematics of one elastic head-on collision, from the r²SCAN threshold. They hold only for one direct hit from behind the atom, as by an electron that has crossed a thin foil, and aren't thresholds for a plasma's ions.", "an_ion_eV": {"He": 48.1, "Ne": 12.9, "Ar": 8.9, "Kr": 7.42, "Xe": 7.57}, "an_electron_keV": 258.0}, "tests_of_the_method": {"The frozen removal energy in r²SCAN on a shifted 4×4 mesh": {"eV": 7.64, "difference_eV": 0.01, "difference_%": 0.2}}, "structure": {"about": "In Å, with atoms counted from 0.", "cell": [[8.893, 0.0, 0.0], [0.0, 8.893, 0.0], [0.0, 0.0, 23.8]], "symbols": ["Mo", "Mo", "Mo", "Mo", "Mo", "Mo", "Mo", "Mo", "Mo", "Mo", "Mo", "Mo", "Mo", "Mo", "Mo", "Mo", "Mo", "Mo", "Mo", "Mo", "Mo", "Mo", "Mo", "Mo", "Mo", "Mo", "Mo", "Mo", "Mo", "Mo", "Mo", "Mo", "Mo", "Mo", "Mo", "Mo", "Mo", "Mo", "Mo", "Mo", "Mo", "Mo", "Mo", "Mo", "Mo", "Mo", "Mo", "Mo", "Mo", "Mo", "Mo", "Mo", "Mo", "Mo", "Mo", "Mo", "N", "N", "N", "N"], "positions": [[0.0, 2.223, 2.0], [2.223, 4.446, 2.0], [0.0, 6.67, 2.0], [2.223, 0.0, 2.0], [4.446, 2.223, 2.0], [6.67, 4.446, 2.0], [4.446, 6.67, 2.0], [6.67, 0.0, 2.0], [0.0, 0.0, 3.572], [2.223, 2.223, 3.572], [0.0, 4.446, 3.572], [2.223, 6.67, 3.572], [4.446, 0.0, 3.572], [6.67, 2.223, 3.572], [4.446, 4.446, 3.572], [6.67, 6.67, 3.572], [-0.004, 6.669, 5.115], [2.223, -0.004, 5.115], [0.004, 2.223, 5.115], [2.223, 4.45, 5.115], [4.45, 6.67, 5.115], [6.669, 0.004, 5.115], [4.442, 2.223, 5.115], [6.669, 4.442, 5.115], [0.0, 4.446, 6.743], [2.223, 6.669, 6.694], [0.0, 0.0, 6.743], [2.223, 2.223, 6.694], [4.446, 4.446, 6.743], [6.669, 6.67, 6.694], [4.446, 0.0, 6.743], [6.669, 2.223, 6.694], [-0.016, 2.223, 8.259], [2.223, 4.431, 8.259], [0.015, 6.67, 8.259], [2.223, 0.016, 8.259], [4.462, 2.223, 8.259], [6.669, 4.462, 8.259], [4.431, 6.67, 8.259], [6.669, -0.015, 8.259], [0.0, 0.0, 9.933], [2.223, 2.223, 9.762], [0.0, 4.446, 9.933], [2.223, 6.67, 9.762], [4.446, 0.0, 9.933], [6.669, 2.223, 9.762], [4.446, 4.446, 9.933], [6.669, 6.669, 9.762], [-0.135, 6.67, 11.411], [2.223, -0.135, 11.411], [0.135, 2.223, 11.411], [2.223, 4.582, 11.411], [4.581, 6.67, 11.411], [6.669, 0.135, 11.411], [4.311, 2.223, 11.411], [6.669, 4.311, 11.411], [2.223, 2.222, 11.852], [2.224, 6.669, 11.852], [6.671, 2.223, 11.852], [6.669, 6.669, 11.852]], "held_atoms": [0, 1, 2, 3, 4, 5, 6, 7, 8, 9, 10, 11, 12, 13, 14, 15], "kicked_atoms": [48], "direction_of_the_kick": [0, 0, 1], "moves_of_over_0.2_Å_by_the_end_of_the_trial_at_7.589_eV": {"Mo 48": [-1.26, 0.0, 4.26], "Mo 50": [-0.19, 0.0, 0.07], "Mo 53": [0.01, -0.29, -0.06], "Mo 54": [0.33, 0.0, -0.04], "Mo 55": [0.01, 0.29, -0.06], "N 57": [0.26, 0.0, -0.04]}}, "run_times": ["r²SCAN relaxation in VASP (60 atoms): 1,180 s on 32 vCPUs (AMD EPYC).", "single point in VASP (r²SCAN), 6 runs (59 to 60 atoms): 276 to 2,419 s each on 32 vCPUs (AMD EPYC).", "single points of a free atom or molecule in VASP, in several spin states (r²SCAN) (1 atoms): 260 s on 16 vCPUs (AMD EPYC).", "a leg of a r²SCAN trajectory in VASP, 13 runs (60 atoms): 2,552 to 9,847 s each on 32 vCPUs (AMD EPYC, Intel Xeon).", "single points in VASP (r²SCAN, r²SCAN+rVV10, PBEsol, RPBE), 2 runs (59 to 60 atoms): 340 to 362 s each on 32 vCPUs (AMD EPYC).", "single points of a free atom or molecule in VASP, in several spin states (r²SCAN, r²SCAN+rVV10, PBEsol, RPBE) (1 atoms): 277 s on 16 vCPUs (AMD EPYC).", "r²SCAN single point in VASP, with Bader's charges by critic2 (60 atoms): 244 s on 32 vCPUs (AMD EPYC)."]}